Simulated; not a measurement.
{"step": "CH2CHCC* → CHCHCC* + H*", "face": "Mo(321)", "about": "Part of a network of reactions for the thermal atomic layer deposition of Mo on itself. The slab was cut from the crystal at rev-vdW-DF2's lattice (a = 3.149 Å), and is 8.2 Å thick, with its lowest 45% of atoms held. It has narrow (110) terraces, between close-packed steps. In rev-vdW-DF2's tests of this slab with Cl, CO and an adatom, a finer k-mesh than the energies' moved an energy of adsorption by up to 0.02 eV (0.9%), a wider cell (where the site was the same) by 0.010 eV (0.5%), and more held layers by 0.007 eV (0.4%), where the percentages are of those energies' mean size.", "method": "Plane-wave PAW DFT in our DFT code. rev-vdW-DF2 made the structures and vibrations, from starts that learned potentials proposed, and r²SCAN+rVV10, optB88-vdW and RPBE are single points on those structures. optB88-vdW is close kin to rev-vdW-DF2, so their agreement shows little, and RPBE has no dispersion, so it binds large fragments too weakly. A star marks what is adsorbed. Each fragment is alone in its cell on a clean face, where a film that grows is crowded and rough. Energies are electronic, with no zero-point energy unless they say so. The slab is Mo66, with its lowest 30 atoms held, in a cell of 1.11 nm² by 25 Å, with a dipole correction. Its k-mesh is 2×2 shifted for structures and 3×3 for energies, which are extrapolated from a Gaussian smearing of 0.2 eV. Each energy had a search for lower electronic states. rev-vdW-DF2's also tested for a magnet, and the other methods have spin only where it found one. Wavenumbers are with the slab held still, so by the reduced mass the stretch of a bond to one of its atoms is too low, by up to about half where that atom is much the lighter. Reactants and products are each at their lowest found, and apart, from runs that aren't among those timed here. Atoms count as bonded within 1.22 times the sum of their covalent radii plus 0.1 Å, and hollows of different stacking aren't told apart.", "search": "The learned potential PET-MAD began 18 scans and 40 guesses with the bonds half made, and refined the lowest, which it also tried at 24 other places. Another learned potential climbed from 32 copies of the lowest tops. DFT tried 3 of the lowest paths, and a lower one may exist. Moves between sites and conformers are taken to be faster than the step. One calculator jumped between all these structures, which is the likely cause of any warning on its trajectory's energy.", "known_errors": ["Against 15 barriers of small molecules on Ru, Rh, Ir and NiAl, derived from measurements (three are those of functionals that match molecular beams, one of them RPBE), the mean absolute error was 0.41 eV (46% of the mean size) in rev-vdW-DF2, 0.50 (55%) in r²SCAN+rVV10, 0.35 (39%) in optB88-vdW and 0.16 (18%) in RPBE. On average rev-vdW-DF2 put the 7 from the gas 0.56 eV (77%) too low, the 5 splittings on the surface 0.29 eV (31%) too low and the 3 recombinations 0.28 eV (22%) too high. In rev-vdW-DF2, 29 differences between them of over 0.2 eV (0.87 on average) were 58% off, and 86% had the right sign. So rev-vdW-DF2 missed our pass mark (0.2 eV and 25%, with differences under 50% off and 85% right in sign). RPBE met it. Trends between faces are barely tested. No measured case had a halogen, a precursor or a large ligand, or was on Mo or a silicide.", "A random 162 steps were searched again on PET-MAD alone, about three times as hard and from another seed. In rev-vdW-DF2 its top was over 0.1 eV lower (about 14% of a typical barrier) in 24, and that much higher in 11. Only 10 of the lower ones were converged saddles that lead to the products, and those were at most 0.5 eV lower.", "As a test of the program alone, VASP made r²SCAN+rVV10 single points on the same structures for 1099 steps of smaller fragments without spin. Its barriers differed from our DFT code's by a mean 0.004 eV (0.6% of their mean size), and by at most 0.03."], "outcome": "The top is a saddle that was converged on DFT's forces, with a negative curvature along its mode. DFT relaxations from its two sides gave the structures before and after it. Those could stop at 0.05 eV/Å, so either may be a shelf and no true minimum.", "top_above_the_reactants_eV": {"rev-vdW-DF2": 0.55, "r²SCAN+rVV10": 0.59, "optB88-vdW": 0.6, "RPBE": 0.63, "range": "0.08 eV, 14% of their mean size (0.05 eV without RPBE)"}, "reaction_energy_eV": {"rev-vdW-DF2": -0.38, "r²SCAN+rVV10": -0.47, "optB88-vdW": -0.36, "RPBE": -0.35, "range": "0.12 eV, 31% of their mean size (0.11 eV without RPBE)", "signs": "agree"}, "rates": {"about": "By transition-state theory, at kT/h over the highest in free energy of the top and the two sides, with no tunnelling, diffusion or count of equivalent paths. Where two fragments meet, a constant is per site, and is to be multiplied by both coverages. The adsorbate's atoms vibrate harmonically on a rigid slab, with imaginary modes and those under 50 cm⁻¹ raised to that, which understates the entropy of what is loosely bound.", "°C": [200, 300, 400], "forward": {"rev-vdW-DF2_zero_point_change_to_the_top_eV": -0.15, "rev-vdW-DF2_prefactor_over_the_top_at_300_°C_per_s": "8.3e+12", "log10_rate_constant_per_s": {"rev-vdW-DF2": [8.6, 9.4, 10.0], "r²SCAN+rVV10": [8.1, 9.0, 9.7], "optB88-vdW": [8.1, 9.0, 9.6], "RPBE": [7.8, 8.8, 9.4], "range": [0.8, 0.6, 0.6], "range_without_RPBE": [0.5, 0.4, 0.4]}}, "backward": {"rev-vdW-DF2_zero_point_change_to_the_top_eV": -0.03, "rev-vdW-DF2_prefactor_over_the_top_at_300_°C_per_s": "5.9e+12", "log10_rate_constant_per_s": {"rev-vdW-DF2": [3.1, 4.8, 6.0], "r²SCAN+rVV10": [1.7, 3.7, 5.1], "optB88-vdW": [2.8, 4.6, 5.8], "RPBE": [2.7, 4.4, 5.7], "range": [1.4, 1.1, 0.9], "range_without_RPBE": [1.4, 1.1, 0.9]}}}, "in_rev-vdW-DF2": {"apart": {"CH2CHCC*": "C to 3 Mo; C to 4 Mo; C to 1 Mo; C to 2 Mo; H to 1 Mo", "CHCHCC*": "C to 3 Mo (×3); C to 2 Mo", "H*": "H to 2 Mo"}, "along_the_path": {"before": {"eV_against_the_top_on_the_structures_mesh": -0.56, "parting_C5–H6_Å": 1.14, "bonded": "C to 3 Mo; C to 4 Mo; C to 1 Mo; C to 2 Mo; H to 1 Mo"}, "top": {"eV_against_the_top_on_the_structures_mesh": 0.0, "parting_C5–H6_Å": 1.63, "bonded": "C to 3 Mo; C to 4 Mo; C to 1 Mo; C to 2 Mo; H to 1 Mo"}, "after": {"eV_against_the_top_on_the_structures_mesh": -0.7, "parting_C5–H6_Å": 3.94, "bonded": "C to 3 Mo; C to 4 Mo; C to 1 Mo; C to 2 Mo; H to 3 Mo"}}, "at_the_top": {"bonds_to_the_slab_Å": {"C1–Mo(s)": [2.05, 2.13, 2.18], "C2–Mo(s)": [2.3, 2.33, 2.41, 2.53], "C3–Mo(s)": [2.33], "C5–Mo(s)": [2.14, 2.32], "H6–Mo(s)": [1.84]}, "own_bonds_Å": {"C1–C2": 1.43, "C2–C3": 1.45, "C3–H4": 1.1, "C3–C5": 1.42, "C5–H7": 1.1}, "bader_charge_e": -1.99, "bader_charges_e": {"C1": -0.84, "C2": -0.5, "C3": -0.13, "H4": 0.04, "C5": -0.46, "H6": -0.14, "H7": 0.04}, "work_function_eV": {"clean": 4.45, "with_it": 4.28}, "d_band_centre_of_the_bonded_atoms_when_clean_eV": -0.2, "largest_move_of_a_slab_atom_Å": 0.14, "wavenumbers_cm-1": "1045i 220 268 321 343 386 433 452 501 572 665 741 851 906 1076 1194 1232 1322 1452 2941 3014", "structure_Å": "C1 0.00 0.00 0.30; C2 0.35 -1.38 0.45; C3 0.27 -2.21 1.63; H4 -0.04 -1.75 2.57; C5 0.60 -3.59 1.59; H6 1.98 -3.74 0.73; H7 0.60 -4.10 2.57; Mo(s) -1.13 -0.61 -1.46; Mo(s) 1.87 -0.09 -0.71; Mo(s) -0.13 1.84 -0.61; Mo(s) 0.92 -2.51 -1.51; Mo(s) -1.13 -3.25 0.07; Mo(s) 0.90 -5.08 0.08"}}, "run_times": ["a search for a fragment's poses with the learned potential PET-MAD (73 atoms): 247 s on 16 vCPUs (AMD EPYC).", "a search for a step's saddles with the learned potential PET-MAD (73 atoms): 531 s on 16 vCPUs (Intel Xeon).", "rev-vdW-DF2 search for a saddle and its ends in our DFT code, with the learned potential PET-MAD choosing the steps, 2 runs (73 atoms): 980 to 1,044 s each on 16 vCPUs (Intel Xeon).", "rev-vdW-DF2 relaxation of a slab in our DFT code (66 atoms): 29 s on 16 vCPUs (AMD EPYC).", "rev-vdW-DF2 single point on a slab in our DFT code, with a search for lower electronic states, 3 runs (66 to 73 atoms): 16 to 615 s each on 16 vCPUs (AMD EPYC, Intel Xeon).", "r²SCAN+rVV10 single point on a slab in our DFT code, with a search for lower electronic states, 2 runs (66 to 73 atoms): 117 to 151 s each on 16 vCPUs (AMD EPYC).", "optB88-vdW single point on a slab in our DFT code, with a search for lower electronic states, 2 runs (66 to 73 atoms): 36 to 120 s each on 16 vCPUs (AMD EPYC, Intel Xeon).", "RPBE single point on a slab in our DFT code, with a search for lower electronic states, 2 runs (66 to 73 atoms): 34 to 134 s each on 16 vCPUs (AMD EPYC, Intel Xeon).", "searches for saddles and their ends with a learned potential, and not DFT (73 atoms): 40 s on one shared H100.", "rev-vdW-DF2 force constants of an adsorbate by finite differences in our DFT code, 2 runs (73 atoms): 458 to 1,170 s each on 16 vCPUs (AMD EPYC, Intel Xeon)."]}